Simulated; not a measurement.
{"formula": "SrAg6F8", "space_group": "R-3", "property": "phonon spectrum", "method": {"name": "harmonic phonons by finite displacements in r²SCAN", "program": "Our DFT code for the forces and phonopy 4.13 for the interpolation, with our own scripts for the force constants and sums", "known_error": "In our tests of r²SCAN, 11 of 136 crystals with a measured structure had an imaginary mode, and in 7 crystals whose lowest mode was at 20i to 73i cm⁻¹, VASP's lay within 9 cm⁻¹ of it."}, "notes": ["The LO–TO splitting is from Born charges and ε∞ found by perturbation theory in our DFT code with r²SCAN.", "The zone's boundary is listed only where a wave doubles the cell.", "A negative frequency is an imaginary one.", "Wavevectors q are in the reciprocal axes of the conventional cell. After ≡ comes the shortest equivalent one.", "The remaining notes are on the crystal's structure and ground state.", "r²SCAN puts Cu's and Ag's filled d levels too high, so such a compound's gap is typically 1 to 2 eV too narrow, and can close."], "caution": "Some of these results are doubtful; see the notes after them.", "values": {"has_imaginary_modes": true, "most_imaginary_frequency_cm-1": -13, "most_imaginary_at": "q = (3/4, 0, 0)", "highest_frequency_cm-1": 374, "optical_frequencies_at_gamma_cm-1": [31, 31, 42, 42, 53, 62, 64, 66, 66, 70, 70, 74, 97, 99, 99, 116, 116, 127, 129, 153, 153, 155, 155, 165, 200, 211, 211, 218, 218, 237, 253, 276, 290, 290, 295, 297, 297, 318, 318, 320, 320, 366], "frequencies_at_zone_boundary_cm-1": {"q = (0, 0, 3/2) ≡ (0, 1, 1/2)": [3, 3, 35, 42, 42, 42, 42, 44, 57, 62, 62, 69, 69, 81, 88, 89, 89, 94, 126, 126, 148, 148, 148, 153, 156, 156, 187, 218, 218, 218, 220, 222, 222, 273, 274, 274, 295, 307, 307, 312, 316, 316, 320, 320, 367], "q = (1/2, 0, 1/2)": [12, 12, 23, 31, 41, 43, 45, 54, 56, 67, 70, 72, 74, 81, 83, 90, 90, 100, 119, 129, 130, 136, 140, 146, 152, 160, 170, 201, 210, 227, 229, 230, 238, 268, 272, 287, 289, 294, 302, 305, 306, 323, 323, 344, 373], "q = (0, 1/2, 1) ≡ (1/2, 1/2, 0)": [18, 21, 31, 35, 42, 43, 48, 49, 58, 61, 64, 69, 75, 83, 83, 87, 93, 101, 129, 131, 134, 136, 140, 149, 152, 157, 168, 210, 215, 222, 224, 231, 237, 272, 279, 281, 290, 295, 299, 306, 312, 320, 327, 330, 373]}, "dispersion_cm-1": {"(ζ, 0, 0)": {"ζ = 0": [0, 0, 0, 31, 31, 42, 44, 53, 62, 64, 66, 66, 70, 70, 74, 97, 99, 99, 116, 127, 129, 134, 153, 155, 155, 158, 165, 200, 211, 218, 218, 237, 251, 253, 276, 290, 292, 295, 297, 297, 318, 318, 321, 364, 366], "ζ = 3/4": [-13, 18, 29, 32, 43, 45, 53, 55, 61, 62, 65, 69, 70, 76, 86, 88, 91, 98, 127, 131, 133, 139, 145, 146, 152, 156, 175, 210, 213, 222, 225, 232, 234, 270, 277, 282, 284, 300, 301, 309, 313, 318, 321, 333, 373], "ζ = 7/8*": [-16, 6, 32, 34, 41, 48, 53, 56, 61, 62, 65, 66, 69, 78, 87, 89, 91, 98, 127, 130, 136, 141, 144, 147, 153, 155, 176, 213, 215, 220, 227, 230, 231, 272, 276, 279, 285, 300, 301, 312, 315, 317, 323, 328, 372], "ζ = 3/2": [18, 21, 31, 35, 42, 43, 48, 49, 58, 61, 64, 69, 75, 83, 83, 87, 93, 101, 129, 131, 134, 136, 140, 149, 152, 157, 168, 210, 215, 222, 224, 231, 237, 272, 279, 281, 290, 295, 299, 306, 312, 320, 327, 330, 373]}, "(ζ, ζ, 0)": {"ζ = 0": [0, 0, 0, 31, 31, 42, 44, 53, 62, 64, 66, 66, 70, 70, 74, 97, 99, 99, 116, 127, 129, 134, 153, 155, 155, 158, 165, 200, 211, 218, 218, 237, 251, 253, 276, 290, 292, 295, 297, 297, 318, 318, 321, 364, 366], "ζ = 1/3*": [16, 20, 32, 35, 36, 42, 46, 52, 61, 62, 67, 70, 73, 80, 82, 89, 93, 94, 126, 130, 133, 138, 140, 147, 156, 159, 169, 205, 211, 222, 225, 233, 241, 265, 278, 284, 290, 296, 299, 304, 312, 319, 322, 341, 373], "ζ = 1/2": [18, 21, 31, 35, 42, 43, 48, 49, 58, 61, 64, 69, 75, 83, 83, 87, 93, 101, 129, 131, 134, 136, 140, 149, 152, 157, 168, 210, 215, 222, 224, 231, 237, 272, 279, 281, 290, 295, 299, 306, 312, 320, 327, 330, 373]}, "(0, 0, ζ)": {"ζ = 0": [0, 0, 0, 31, 31, 42, 42, 56, 63, 64, 66, 66, 70, 70, 74, 97, 99, 99, 116, 116, 127, 147, 153, 153, 155, 155, 191, 200, 211, 211, 218, 218, 244, 269, 276, 290, 290, 297, 297, 318, 318, 321, 321, 336, 366], "ζ = 3/4*": [-6, -6, 35, 35, 37, 44, 44, 53, 61, 61, 68, 68, 69, 81, 86, 92, 92, 106, 126, 129, 129, 138, 138, 144, 154, 154, 173, 214, 214, 214, 230, 230, 237, 274, 277, 280, 280, 299, 299, 314, 314, 321, 326, 326, 373], "ζ = 7/8*": [-14, -14, 36, 36, 38, 48, 48, 54, 61, 61, 66, 66, 68, 81, 87, 91, 91, 102, 129, 129, 130, 140, 140, 146, 153, 153, 174, 215, 215, 216, 230, 230, 232, 274, 279, 279, 281, 299, 299, 315, 315, 318, 326, 326, 373], "ζ = 3/2": [3, 3, 35, 42, 42, 42, 42, 44, 57, 62, 62, 69, 69, 81, 88, 89, 89, 94, 126, 126, 148, 148, 148, 153, 156, 156, 187, 218, 218, 218, 220, 222, 222, 273, 274, 274, 295, 307, 307, 312, 316, 316, 320, 320, 367]}}, "density_of_states": {"bin_width_cm-1": 20, "percent_of_modes": [2, 7, 9, 11, 9, 0, 8, 9, 2, 0, 5, 7, 1, 5, 7, 8, 4, 1, 2], "percent_imaginary": 0.7}, "mean_frequency_cm-1": null, "zero_point_energy_meV_per_atom": null, "vibrational_entropy_J_per_K_mol_atoms": null, "isochoric_heat_capacity_J_per_K_mol_atoms": null}, "structure": {"cell": {"a": 9.522, "c": 8.954}, "sites": [["Ag", "18f", 0.0041, 0.2192, 0.3805], ["Sr", "3a", 0, 0, 0], ["F", "6c", 0, 0, 0.2815], ["F", "18f", 0.0446, 0.7811, 0.101]], "relaxed_in": "r²SCAN", "starting_structure": "a calculated one from the Alexandria database"}, "ground_state": {"method": "r²SCAN", "program": "our DFT code", "energy_above_hull_meV_per_atom": 58, "magnetic_order": "none"}, "notes_on_the_results": {"notes": ["The force constants are from frozen waves at 4 distinct wavevectors, on a superlattice that is at least 12 Å across. One more wave was calculated, where the interpolation was imaginary.", "There are imaginary modes at 1 of the 5 wavevectors that were calculated. The lowest calculated mode is 13i cm⁻¹ at q = (3/4, 0, 0). It has 75% of its kinetic energy on Ag and 22% on F. F moves furthest. So the crystal would probably distort at 0 K, unless zero-point motion prevents it. Heat can make such a structure stable, which harmonic phonons can't show.", "The optical frequencies at Γ are without the shift of the longitudinal modes, which takes none above the highest.", "The sums over the modes don't count as values, since they need every mode to be real. With every imaginary mode, which is 0.7% of all, taken as a real one of the same size, the sums over the zone give a mean frequency of 164 cm⁻¹, a zero-point energy of 30.4 meV per atom, and at 298 K an entropy of 39.0 and a heat capacity of 23.3 J/(K·mol of atoms). The lowest gap in the spectrum runs from 106 to 116 cm⁻¹.", "The dispersion's lines are in the reciprocal axes of the conventional cell, and run from Γ up to the wave that doubles the primitive cell. A point with * is interpolated, which is least sure for the lowest branches, and can make a real mode imaginary. At ζ = 0 the longitudinal modes have their shift for that direction. A mode with * that lies below the lowest calculated one may be the interpolation's own error. Here the interpolation may well make the lowest modes too soft."]}, "run_times": {"this_property": ["Our DFT code, r²SCAN single point (15 atoms, 128 k-points): 16 s on 4 vCPUs (AMD EPYC).", "Our DFT code, r²SCAN single point, 97 runs: from 11 s (15 atoms, 128 k-points) to 2.2 min (60 atoms, 32 k-points) on 16 vCPUs (AMD EPYC), summing to 71 min.", "Our DFT code, r²SCAN DFPT permittivity and Born charges with their ground state (15 atoms, 5×5×5 k-mesh, further k-points of its own for the field's response): 31 s on 16 vCPUs (AMD EPYC).", "phonopy, phonon spectrum and thermal properties from given force constants (15 atoms): 5 s on 4 vCPUs (AMD EPYC).", "phonopy, phonon density of states from given force constants (15 atoms): 3 s on 4 vCPUs (AMD EPYC).", "phonopy, phonon dispersion from given force constants (15 atoms): 2 s on 4 vCPUs (AMD EPYC).", "Together these used 19 vCPU-hours."]}}